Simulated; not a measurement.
{"film": "amorphous In–Ga–Mg oxide (In:Ga:Mg = 1:1:1)", "defect": "one added H", "series": "Added H atoms in amorphous In–Ga–Mg oxide (In:Ga:Mg = 1:1:1), from site to site", "method": "Plane-wave PAW DFT in our DFT code, at the one k-point (¼, ¼, ¼) and at the film's own fixed lattice. r²SCAN found the structures, with the middle of a smooth cutoff at 330 eV in the searches and then at 540 eV. HSE06, DD-PBE0 and HISS are single points at those structures, at 510 eV. DD-PBE0 has 1/ε∞ = 0.3 of exact exchange, by the film's calculated ε∞, and HISS is a double range-separated hybrid. An even number of electrons was relaxed without spin, and then tested for a lower magnetic state in r²SCAN, but in the hybrids only at saddles with a narrow gap. \"HSE06, relaxed\" is no single point, but has each structure converged again in HSE06. At each charge DFT relaxed starting structures about the site, and for a full shell that stayed there a learned potential proposed more. The lowest form at the site was taken, which needn't be the lowest in the cell. Where hops were searched, it then settled, step by step, into any lower minimum that it reaches with its electrons kept, either over less than 0.2 eV or, if that minimum is no hop away, by a way no higher than its lowest hop. Values are for the settled form unless they say otherwise. H was searched throughout one sphere, of radius 3.5 Å about an O, so its forms lie at different places. At +1 it's a hydroxyl. At −1 it was searched as H⁻ on metal, and separately as a hydroxyl beside two electrons that metals trap within 4.2 Å of the H, and a level takes the lower of those in each method unless it says otherwise. That second search mostly began by drawing two metals together as the O between them made way, or by making room for a lone pair on any Sn, Sb or Ge. It had no learned potential, hops or settling, so how fast its form arises is unknown, and charge 0 wasn't started from it. A formation energy has the Fermi level at the conduction edge, counts O from ½O₂ and H from ½H₂ at rest, and has Kumagai and Oba's correction for a charge's images. A level (q/q′) is the Fermi level at which those charges tie. Levels are counted from the same method's conduction edge in the perfect cell, with its atoms at rest, so a negative one is in the gap and a positive one in the band. That edge is at Γ, from a 2×2×2 mesh. Electrons that spread over more than a quarter of the atoms are the band's, and give no value. Atoms' shares and charges, lengths and harmonic wavenumbers are r²SCAN's. A free energy adds the ideal gas and three modes for each atom that comes or goes, and no other change in the film's vibrations or edges. To see whether the glass itself had relaxed, each full shell's form was undone, with any missing O put back in the best of up to 25 holes. A form one hop away wasn't, and may include such a gain. It's the end of one of the lowest few hops, and others may end lower. A metal counts as bonded to O and to H within 2.65 and 2.45 Å for In, 2.35 and 2.2 Å for Ga and 2.65 and 2.45 Å for Mg. A bond to O is broken or made if it passes that by 0.15 Å on both sides. Coordinates are in Å from the O, the vacant site, the H or the middle of two H.", "film's_making": "The film is modelled by 6 cubic and periodic cells of 154 atoms, with no surface and no hydrogen of their own. They're fully oxidised (In at +3, Ga at +3, Mg at +2), so no cation dopes them, and they have no carriers. A learned potential cooled each from a melt, at 30 K/ps from 1,900 to 700 K, at no pressure. Its cations began mixed at random, and cells so small can't show whether they would separate. r²SCAN relaxed the cells to zero pressure, though a cube keeps a shear stress, mostly of 1 to 2 GPa, and aged them: it put a vacancy (neutral, and +2) or a proton at each O, or a hydride beside each metal atom, relaxed, undid that and relaxed again, and kept forms that were over 0.04 eV lower with no O–O or metal–metal bond. A wider search can still find lower ones. A sputtered or ALD film isn't made so, and its structure may differ.", "known_errors": "A random sample of defects was repeated, across some tens of amorphous oxides of In or Sn with various other cations. At the same structures, 34 r²SCAN levels differed in VASP by 0.03 eV, and 70 formation energies by 0.05 (root mean squares; 2 and 4% of the gap). From each method's conduction edge, 136 levels lay on average 0.53 eV higher in r²SCAN than in the RPA with G₀W₀'s edge, and 0.38 higher in HSE06 (20 and 14% of G₀W₀'s gap). DD-PBE0's and HISS's differed from the RPA's by 2 and 4% of it (root mean squares), though their gaps are 19 and 23% wider. None of those was a one-electron level, or that of a hydroxyl's own search. At 16 sites in ten oxides with other cations than In, Ga and Zn, about 50% more starts were added to r²SCAN's search for a hydroxyl at −1. Fourteen kept their energy within 0.05 eV. One came out 0.09 eV higher, and one 0.74 lower, which lowers its level by about a third of r²SCAN's gap. The following tests are of the same methods in amorphous In–Ga–Zn oxides. At 34 sites r²SCAN's search was repeated with twice the effort and another seed. Of their 60 forms, 49 kept their energy within 0.05 eV. Seven came out lower, by up to 0.4 eV (about 30% of r²SCAN's gap), and four higher, by up to 0.75. Forms in five compositions were relaxed again in cells eight times as large, in r²SCAN at the lower cutoff and with no new search. Some bare vacancies then gave their electrons to the band, and fell by 0.4 to 1.5 eV (30% of r²SCAN's gap or more), so the small cell can hold forms that a film wouldn't. They were all three neutral ones whose filled level lay within 0.3 eV of the conduction edge, three of 13 from there to 0.7, and seven of nine at +1 within 0.6, but none of 13 deeper forms. With electrons kept at the defect, 39 levels moved by 0.05 eV (root mean square; 4% of that gap), and 81 formation energies by 0.06, but 20 others, in which more than five atoms move over 0.5 Å, by 0.18 (15%). Those tests were made before the hydroxyl was searched at −1. With about twice the starts its energy stayed within 0.05 eV at 17 of 24 sites, fell at six, by up to 0.3 eV (about 25% of r²SCAN's gap), and rose at one, by 0.4. A site then also starts from the whole cell's other minima, which lowered about one in eight, by a median of 0.3 eV and up to 1.2. Others may be missed by as much. In cells eight times as large, 20 forms with two electrons trapped beside one H were relaxed again too. Five of the nine whose filled level lay over r²SCAN's conduction edge or within 0.3 eV of it gave them to the band, but none of 11 deeper ones. With their electrons kept, their levels moved by 0.05 eV (root mean square; 3% of r²SCAN's gap). With the hydroxyl, 13 r²SCAN levels differed in VASP by 0.02 eV (2% of the gap), and 11 lay on average 0.57 eV over the RPA's, HSE06's 0.36 over, DD-PBE0's 0.04 under and HISS's 0.06 over (19, 12, 1 and 2% of G₀W₀'s gap). The correction for images puts its whole charge at the H, which by a model of two point charges lowers its level by about 0.02 eV.", "lab_check": "Nothing that this method gives for defects in this film has been checked against measurements. Against six measured amorphous oxides with Sn or Mg, HSE06's gaps were on average 31% too narrow, and HISS's and DD-PBE0's 12 and 15% off (root mean squares). What follows is of the same method in oxides of In, Ga and Zn alone. We found no measured thermodynamic level or formation energy of this defect in an amorphous film, so those and their trends with composition are unchecked. r²SCAN and HSE06 make H a shallow donor in crystalline ZnO, In₂O₃ and β-Ga₂O₃, as H or muonium is observed to be, while DD-PBE0 and HISS put its (+1/−1) level 0.3 eV under β-Ga₂O₃'s conduction edge. In dense amorphous InGaZnO₄ each method makes the lowest H⁺ stabler than the lowest H⁻ up to the conduction edge, in all eight cells, and in HSE06 no neutral atom was stable at any of 58 sites, as measured carriers and muons imply. A hydroxyl beside two trapped electrons, which was searched after that check, is stabler than the cell's lowest H⁺ at the edge in one of them in DD-PBE0 and HISS, and in none in r²SCAN or HSE06. With no bar set, H⁻'s filled level there (at the 50 or so sites where it stood out from the valence band) was on average 27% shallower in HSE06 than a measured state that grows with H but may be OH's, and 3 to 6% deeper in HISS and DD-PBE0. Five of hydrogen's harmonic wavenumbers in crystalline ZnO and In₂O₃ were 5.3% from measured ones in r²SCAN (root mean square, with the stretches' anharmonicity taken out), which just misses our bar of 5%. HSE06's gap of amorphous InGaZnO₄ is 21% under measured ones, and DD-PBE0's and HISS's are 8 to 9% over.", "cell": {"atoms": "In22 Ga22 Mg22 O88", "side_Å": 12.43, "film's_density_g/cm³": 5.2}, "site": "cell 1, site 110, an O that was chosen at random, apart from its cell's others, but its defect then led to a lower form of the cell, in which it needn't be a typical one", "cell's_gap_eV": {"r²SCAN": 1.7, "HSE06": 2.71, "DD-PBE0": 3.89, "HISS": 3.63, "HSE06, relaxed": 2.81}, "calculated_static_permittivity_in_the_correction": 12.0, "charges": [{"charge": "+1", "starting_structures": "60, of which 7 went to another place or bonding", "hydrogen_is": "a hydroxyl", "hydrogen": [{"nearest_O_Å": 1.001, "next_O_Å": 1.61, "between_those_O_Å": 2.53, "nearest_O's_metals": "Mg at 2.00 Å (5 O), In at 2.19 Å (5 O), In at 2.64 Å (6 O)", "Bader_charge_e": 0.61}], "from_the_chosen_site_Å": 2.51, "film's_change": {"furthest_move": "O by 0.47 Å", "bonds_broken": "1 Ga–O"}, "atoms_within_3.5_Å_xyz": "H 0.00 0.00 0.00; O -0.74 0.22 0.64; O 1.55 0.09 -0.43; In 1.29 1.91 0.67; Mg -0.66 -0.94 2.27; O -0.59 -0.98 -2.29; Mg 2.04 -1.23 0.94; In -2.51 -0.42 -0.47; In 1.45 -0.66 -2.35; O 0.84 -2.74 0.32; O -2.12 1.46 -1.40; Ga -1.87 2.46 0.22; O 1.17 -1.27 2.76; O 0.60 3.08 -0.94; O -0.67 3.08 1.52", "H's_wavenumbers_cm⁻¹": [2982, 1118, 1058], "formation_energy_eV": {"r²SCAN": -0.63, "HSE06": -0.48, "DD-PBE0": -0.01, "HISS": -0.19, "HSE06, relaxed": -0.43}, "of_which_the_images'_correction_in_r²SCAN_eV": 0.12, "to_add_for_a_free_energy_eV": {"for its H, against 0.05 bar of H₂": {"250 °C": 0.56}}}, {"charge": "0", "searched_without": "any start from the hydroxyl beside trapped electrons, which with one electron may be a form too, and the lowest", "starting_structures": "2, of which 2 gave electrons to the conduction band", "no_form": "r²SCAN found none here, and the hybrids weren't tried."}, {"charge": "−1", "searched_as": "H⁻ on metal", "starting_structures": "46, of which 7 went to another place or bonding and 9 gave electrons to the conduction band", "hydrogen_is": "H on metal", "hydrogen": [{"nearest_O_Å": 2.615, "its_metals": "In at 1.83 Å (5 O), In at 2.10 Å (5 O)", "Bader_charge_e": -0.46}], "from_the_chosen_site_Å": 3.15, "film's_change": {"furthest_move": "O by 2.11 Å", "move_over_0.5_Å": "5 O", "bonds_broken": "3 In–O, 2 Ga–O and 2 Mg–O", "bonds_made": "2 In–O, 3 Ga–O and 1 Mg–O"}, "atoms_within_3.5_Å_xyz": "H 0.00 0.00 0.00; In -0.15 -1.48 -1.06; In -0.65 0.99 1.73; O 1.53 1.39 1.60; O -1.00 0.27 -2.42; O -1.06 2.42 0.26; O -1.69 -0.80 1.92; In -0.32 2.16 -1.64; O 1.20 -2.50 0.37; O 2.72 -0.41 -0.54; Mg -0.08 -2.03 2.20; O -2.24 -1.79 -1.02; Ga 3.09 0.81 0.69; O 1.32 1.33 -2.85; O 1.36 -1.93 -2.51", "H's_wavenumbers_cm⁻¹": [1511, 725, 693], "highest_filled_Kohn–Sham_level_with_over_8%_on_H,_where_near_or_over_the_valence_edge_eV": {"r²SCAN": -1.67, "HSE06": -2.5, "DD-PBE0": -3.63, "HISS": -3.28, "HSE06, relaxed": -2.51}, "formation_energy_eV": {"r²SCAN": 0.46, "HSE06": 0.21, "DD-PBE0": -0.34, "HISS": -0.28, "HSE06, relaxed": 0.16}, "of_which_the_images'_correction_in_r²SCAN_eV": 0.11, "to_add_for_a_free_energy_eV": {"for its H, against 0.05 bar of H₂": {"100 °C": 0.3}}}, {"charge": "−1", "searched_as": "a hydroxyl beside two trapped electrons", "starting_structures": "90, of which 22 gave electrons to the conduction band, 18 went to another place or bonding and 4 trapped their charge elsewhere in the film", "hydrogen_is": "a hydroxyl", "hydrogen": [{"nearest_O_Å": 0.971, "next_O_Å": 2.04, "between_those_O_Å": 2.95, "nearest_O's_metals": "In at 2.10 Å (5 O), Mg at 2.10 Å (5 O), Mg at 2.32 Å (6 O)", "Bader_charge_e": 0.59}], "trapped_electrons": {"of_the_highest_filled_level": "In with 4 O has 21% (and gains 0.63 e), Ga with 3 O has 19% (and gains 0.51 e)", "closest_of_those_metals": "In–Ga at 2.56 Å, against 3.23 in the perfect film"}, "from_the_chosen_site_Å": 2.06, "film's_change": {"furthest_move": "O by 1.25 Å", "move_over_0.5_Å": "4 O, 3 Ga and 1 In", "bonds_broken": "2 In–O and 5 Ga–O", "bonds_made": "2 In–O, 3 Ga–O and 1 Mg–O"}, "atoms_within_3.5_Å_xyz": "H 0.00 0.00 0.00; O 0.24 -0.14 0.93; O -0.58 1.07 -1.64; Mg 2.11 0.69 1.38; O -0.99 -1.96 -1.49; In -0.02 -2.10 1.64; O 1.87 -0.69 -1.81; O -2.70 -0.25 -0.39; Ga -1.85 -0.24 -2.03; O 1.83 2.07 0.06; In 1.51 1.44 -1.83; In -2.32 1.74 0.16; Mg -0.56 1.19 2.66; Ga 0.78 -2.18 -1.96; O -0.76 2.86 1.22; O 1.36 -2.89 -0.32; O -1.13 -0.95 3.10", "H's_wavenumbers_cm⁻¹": [3617, 870, 778], "trapped_electrons'_Kohn–Sham_level_eV": {"r²SCAN": -1.06, "HSE06": -1.72, "DD-PBE0": -2.78, "HISS": -2.32, "HSE06, relaxed": -1.75}, "formation_energy_eV": {"r²SCAN": -0.09, "HSE06": -0.34, "DD-PBE0": -0.83, "HISS": -0.65, "HSE06, relaxed": -0.41}, "of_which_the_images'_correction_in_r²SCAN_eV": 0.07, "relaxed_at_+1,_in_r²SCAN_at_the_lower_cutoff": {"over_the_form_given_at_+1_eV": 0.94, "film's_furthest_atom_from_its_first_place_Å": 1.35}}], "level_(+1/−1)_from_the_conduction_edge_eV": {"r²SCAN": 0.27, "HSE06": 0.07, "DD-PBE0": -0.41, "HISS": -0.23, "HSE06, relaxed": 0.01}, "that_level_with_each_form_at_−1_eV": {"searched as H⁻ on metal": {"r²SCAN": 0.54, "HSE06": 0.35, "DD-PBE0": -0.17, "HISS": -0.04, "HSE06, relaxed": 0.29}, "searched as a hydroxyl beside two trapped electrons": {"r²SCAN": 0.27, "HSE06": 0.07, "DD-PBE0": -0.41, "HISS": -0.23, "HSE06, relaxed": 0.01}}, "stable_charge_at_the_conduction_edge,_before_any_hop": {"r²SCAN": "+1", "HSE06": "+1", "DD-PBE0": "−1", "HISS": "−1", "HSE06, relaxed": "+1"}, "those_methods_agree_on_it": false, "notes": ["Adding this defect and undoing it lowered the cell by 0.12 eV in r²SCAN, so the search began again from the lower cell, in which the chosen O may have moved, and all values are counted from that.", "In the second form at −1, the film doesn't go back once the defect is undone, but in r²SCAN stays 0.95 eV over where it began."], "note_on_the_runs": "A run of rough relaxations has up to four, with the time of all and the steps of the longest.", "run_times": ["rough r²SCAN relaxations of a search, in our DFT code, 90 runs (154 to 155 atoms): 51 to 1,915 s each on 4 vCPUs (AMD EPYC, Intel Xeon).", "relaxations with a learned potential, and not DFT, 4 runs (155 atoms): 6 to 8 s each on one shared H100.", "r²SCAN relaxation and single point, in our DFT code, 8 runs (154 to 155 atoms): 148 to 327 s each on 8 vCPUs (AMD EPYC, Intel Xeon).", "single points in HSE06, DD-PBE0, HISS, with the search for lower states, in our DFT code, 4 runs (154 to 155 atoms): 36 to 57 s each on one H100.", "HSE06 relaxation and single point, in our DFT code, 4 runs (154 to 155 atoms): 20 to 30 s each on one H100.", "r²SCAN force constants by finite differences, in our DFT code, 3 runs (155 atoms): 236 to 446 s each on 8 vCPUs (AMD EPYC, Intel Xeon).", "the molecule H₂ in each method, in our DFT code (2 atoms): 104 s on 8 vCPUs (AMD EPYC).", "single points in r²SCAN, HSE06, DD-PBE0, HISS, with the search for lower states, in our DFT code (154 atoms): 116 s on one H100.", "single points in HSE06, with the search for lower states, in our DFT code (154 atoms): 34 s on one H100."]}